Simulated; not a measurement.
{"formula": "Ba3Pt2Sb4", "space_group": "C2/m", "property": "Mössbauer parameters", "of": {"nucleus": "121Sb"}, "method": {"name": "r²SCAN+rVV10", "program": "dft", "known_error": "In our tests its isomer shifts missed 16 measured ones by 0.5 mm/s on average, and its quadrupole couplings missed 83 measured ones of various elements, three of them Sb's, by 10% in the median."}, "notes": ["The parameters are for atoms at rest. Velocities are for the γ ray of 37.13 keV. The coupling is eQVzz, for the ground level's tabulated quadrupole moment Q of −543 mb (Stone, IAEA, INDC(NDS)-0833, 2021). A site's number counts its element's sites in the structure's order.", "The isomer shift is against InSb, from the density at the nucleus by a straight line that is fitted to the measured shifts of 16 sites. In our tests that line put InSb itself at +0.47 mm/s, and not at zero. How well it ranks similar crystals hasn't been tested.", "Spin–orbit coupling is left out, which can move the gradients at and beside Pt and Sb. In our tests it moved some heavy elements' by next to nothing, and Bi's in Bi₂Se₃ by over half.", "Where the asymmetry is near 1, the signs and Vzz's axis say little."], "caution": "The crystal's structure or ground state is in some doubt; see the notes after the results.", "values": {"sites": {"Sb1": {"isomer_shift_mm_per_s": 1.01, "quadrupole_coupling_mm_per_s": -12.98, "Vzz_1e21_V_per_m2": 29.6, "asymmetry": 0.65, "Vzz_axis": "at 66° to its shortest bond (to Pt)"}, "Sb2": {"isomer_shift_mm_per_s": -0.37, "quadrupole_coupling_mm_per_s": 14.97, "Vzz_1e21_V_per_m2": -34.2, "asymmetry": 0.83, "Vzz_axis": "at 79° to its shortest bond (to Pt)"}}, "mean_isomer_shift_mm_per_s": 0.32}, "structure": {"cell": {"a": 12.621, "b": 4.75, "c": 9.401, "beta": 97.23}, "sites": [["Ba", "2a", 0, 0, 0], ["Ba", "4i", 0.3357, 0, 0.3398], ["Pt", "4i", 0.3835, 0, 0.7019], ["Sb", "4i", 0.0524, 0, 0.3684], ["Sb", "4i", 0.2945, 0, 0.9361]], "relaxed_in": "r²SCAN+rVV10", "starting_structure": "a calculated one from the Alexandria database"}, "ground_state": {"method": "r²SCAN+rVV10", "program": "dft", "energy_above_hull_meV_per_atom": 23, "magnetic_order": "none"}, "notes_on_the_results": {"notes": ["By Löwdin's projections, Sb1's valence shell holds 1.54 s and 3.60 p electrons, of which the p orbital along the axis of Vzz holds 0.99 electrons, and the two across it 1.30 each on average; Sb2's valence shell holds 1.60 s and 3.46 p electrons, of which the p orbital along the axis of Vzz holds 1.40 electrons, and the two across it 1.03 each on average. These counts move charge from anions to cations, so they compare only between sites with like neighbours, and to about 0.03 electron. In our tests such counts followed large changes of a gradient, but not always those of about 10%. In a few test crystals an s electron was worth about −19 mm/s of shift, and a p electron +1.", "The remaining notes are on the crystal's structure and ground state.", "Started from a learned potential's guess instead, DFT relaxes the crystal into another form, with space group C2/m and 31.20 Å³ per atom, which is 4 meV per atom lower."]}, "run_times": {"this_property": ["r²SCAN+rVV10 single point with electric field gradients, 2 runs (9 atoms): 24 s (750 k-points) and 26 s (1,600 k-points) on 16 vCPUs (AMD EPYC).", "r²SCAN+rVV10 single point (9 atoms, 384 k-points): 14 s on 16 vCPUs (AMD EPYC).", "Together these used 17 vCPU-minutes."]}}